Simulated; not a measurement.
{"formula": "Ge2S3", "space_group": "Pnma", "property": "point defect", "of": {"defect": "P on S's site", "site": ["S", "4c", 0.025, 0.25, 0.3962]}, "method": {"name": "HSE06 supercell at one k-point, with the atoms held where r²SCAN+rVV10 left them after a search in PBEsol, and corrected for its size", "program": "VASP 6.6.1, with our DFT code for the band gap and the permittivities, and pydefect 0.10.1 for the correction"}, "notes": ["Only the nearest neighbours are listed, so longer bonds may be left out."], "caution": "The crystal's structure or ground state is in some doubt; see the notes after the results.", "structure": {"cell": {"a": 8.741, "b": 3.472, "c": 13.639}, "sites": [["Ge", "4c", 0.0546, 0.25, 0.1631], ["Ge", "4c", 0.1523, 0.25, 0.5518], ["S", "4c", 0.025, 0.25, 0.3962], ["S", "4c", 0.1759, 0.25, -0.0011], ["S", "4c", 0.2664, 0.25, 0.709]], "relaxed_in": "r²SCAN+rVV10", "starting_structure": "a guess, made by putting other elements into another crystal's structure, and relaxing or resizing it with learned potentials"}, "values": {"host_band_gap_eV": 0.99, "stable_charges": [1, -1], "transition_levels": [{"charges": "+1/-1", "above_valence_band_eV": 0.24, "below_conduction_band_eV": 0.75}]}, "ground_state": {"method": "r²SCAN+rVV10", "program": "our DFT code", "energy_above_hull_meV_per_atom": 83, "magnetic_order": "none"}, "notes_on_the_results": {"notes": ["Charges from +1 to −1 were calculated, in a supercell of 80 atoms whose images lie 11.2 Å apart. There, at one mean-value k-point, away from Γ, VASP relaxed twelve defect structures with PBEsol, and then, with r²SCAN+rVV10, the best at each charge that the defect held. A relaxation stops, often at its first step in the second functional, once it is predicted to gain under 4 meV more in the first or 8 meV in the second, and that gain is counted. One that runs out of steps may have up to 50 meV left. The size correction (after Kumagai and Oba) uses a static permittivity of 13 to 21 by axis. Of three sites it is on the one that is lowest at a charge of −1, by 0.16 and 0.33 eV in PBEsol. Its other charges were started only there, and on another site its levels may differ.", "VASP then ran HSE06 on three of the defect's structures and on the perfect cell, with the atoms held. Those are the states that were stable in r²SCAN or might become so, and the hybrid hasn't tested any other charge. The valence-band top is the perfect cell's highest level, moved by r²SCAN's step from its k-point to the true top, and the gap of 1.0 eV is HSE06's by our DFT code.", "As the Fermi level rises through the gap, the defect's charge goes from +1 to −1. (+1/−1) lies 0.24 eV above the valence-band top and 0.75 eV below the conduction-band bottom. It takes more than one electron at once (negative U), and there the charge 0 lies 0.20 eV higher by a hydrogen-like estimate.", "Counting from the valence-band top, the study from r²SCAN+rVV10's energies, in the same gap, has (+1/−1) at 0.08 eV.", "At a charge of −1, it has 4 Ge at 2.38 to 2.90 Å, where S had 3 Ge at 2.40 to 2.43 Å. At a charge of +1, it has 1 S at 2.06 Å and 2 Ge at 2.36 Å, where S had 3 Ge at 2.40 to 2.43 Å (of which 1 Ge is now 2.73 Å away), and lies 1.6 Å off the site.", "The remaining notes are on the crystal's structure and ground state.", "At its size, the gap in r²SCAN+rVV10 is typically 20 to 40% too narrow, by our tests, and can be under half the real one."], "on_the_method": {"known_error": "Only two deep acceptors' levels were checked, which were 0.06 and 0.13 eV deeper than measured."}}, "run_times": {"this_property": ["Our DFT code, r²SCAN single point, 2 runs (20 atoms): 10 s (20 k-points) and 21 s (96 k-points) on 4 vCPUs.", "Our DFT code, r²SCAN single point with band energies, 2 runs (20 atoms, 60 k-points): 8 s (bands at 26 k-points) and 14 s (bands at 85 k-points) on 16 vCPUs (AMD EPYC).", "Our DFT code, r²SCAN single point with band energies (20 atoms, 60 k-points, bands at 7 k-points): 15 s on 4 vCPUs (AMD EPYC).", "Our DFT code, HSE06 single point with band energies (20 atoms, 32 k-points, bands at 5 k-points): 3.5 min on 32 vCPUs (AMD EPYC).", "Our DFT code, r²SCAN single point with band energies (20 atoms, 72 k-points, bands at 4 k-points): 23 s on 4 vCPUs (Intel Xeon).", "Our DFT code, r²SCAN DFPT Γ-point phonons, permittivity and Born charges with their ground state (20 atoms, 96 k-points, further k-points of its own for the field's response): 1.8 min on 16 vCPUs (AMD EPYC).", "pydefect, finite-size charge corrections, 13 runs: 2 s each on 4 vCPUs, summing to 26 s.", "Its runs, timed or not, include those on the perfect crystal, and the semilocal search for the defect's structures."]}}